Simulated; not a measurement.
{"formula": "LaPdGaN", "space_group": "P4/nmm", "property": "plasma frequency and Fermi velocity", "method": {"name": "r²SCAN", "program": "The DFT code and BoltzTraP2 26.3.1", "known_error": "In our tests on 28 metals, its plasma frequencies missed the measured ones by 13% in the median and were mostly too high, most of all in the magnets Fe and FeSn, at 1.7 and 2.6 times the measured."}, "notes": ["BoltzTraP2 interpolated the bands from 147 irreducible k-points. The sums over the Fermi surface are at 300 K, without spin–orbit coupling. The plasma frequency is Drude's, unscreened. All electrons are taken to have one mean free path λ, which isn't calculated. Correlations that make electrons heavier are left out."], "values": {"plasma_frequency_eV": 4.29, "rms_fermi_velocity_1e5_m_per_s": 6.31, "resistivity_times_mean_free_path_1e-16_ohm_m2": 17.8, "lowest_plasma_frequency_eV": 3.87, "highest_plasma_frequency_eV": 4.48, "resistivity_times_mean_free_path_along_best_axis_1e-16_ohm_m2": 16.6, "resistivity_times_mean_free_path_along_worst_axis_1e-16_ohm_m2": 20.7}, "structure": {"origin_choice": 2, "cell": {"a": 3.931, "c": 9.102}, "sites": [["La", "2c", 0.25, 0.25, 0.3588], ["Pd", "2a", 0.75, 0.25, 0], ["Ga", "2c", 0.25, 0.25, 0.8321], ["N", "2c", 0.25, 0.25, 0.6178]], "relaxed_in": "r²SCAN", "starting_structure": "a calculated one from the Alexandria database"}, "ground_state": {"method": "r²SCAN", "program": "dft", "energy_above_hull_meV_per_atom": 25, "magnetic_order": "none"}, "notes_on_the_results": {"notes": ["The plasma frequency is 4.48 eV in the ab plane and 3.87 along c, with a root mean square of 4.29. On their own k-mesh, these sums have 0.31 states per eV and atom at the Fermi level.", "The resistivity times λ is 16.6 × 10⁻¹⁶ Ω m² in the ab plane and 20.7 along c, with a harmonic mean of 17.8."]}, "run_times": {"this_property": ["r²SCAN single point with band energies, 2 runs (8 atoms, 294 k-points): 16 s (bands at 72 k-points) and 17 s (bands at 147 k-points) on 4 vCPUs (AMD EPYC).", "r²SCAN single point with band energies (8 atoms, 294 k-points, bands at 320 k-points): 11 s on 16 vCPUs (AMD EPYC).", "BoltzTraP2, band interpolation and Boltzmann transport, 2 runs (8 atoms, 5 bands): 3 s (72 irreducible k-points) and 4 s (147 irreducible k-points) on 4 vCPUs (AMD EPYC).", "Together these used 5.6 vCPU-minutes."]}}